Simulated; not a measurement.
{"formula": "K3Li(SeO4)2", "space_group": "P-3m1", "property": "band gap", "method": {"name": "HSE06, without phonons or spin–orbit coupling, but for the values that name the coupling", "program": "dft", "known_error": "In our tests on crystals other than halides to which it gave 4 to 6 eV, HSE06 missed 14 measured band gaps by 0.4 eV on average, nearly always too narrow, and 28 edges of absorption by as much, either way."}, "structure": {"cell": {"a": 5.71, "c": 7.393}, "sites": [["K", "1a", 0, 0, 0], ["K", "2d", "1/3", "2/3", 0.3348], ["Li", "1b", 0, 0, 0.5], ["Se", "2d", "1/3", "2/3", 0.7671], ["O", "2d", "1/3", "2/3", 0.9873], ["O", "6i", 0.1771, 0.8229, 0.6871]], "relaxed_in": "r²SCAN", "starting_structure": "a calculated one from the Open Quantum Materials Database"}, "values": {"band_gap_eV": 5.98, "gap_type": "direct", "valence_top_at": "Γ", "conduction_bottom_at": "Γ", "least_direct_gap_eV": 5.98, "band_gap_with_spin_orbit_eV": 5.99}, "ground_state": {"method": "r²SCAN", "program": "dft", "energy_above_hull_meV_per_atom": 25, "band_gap_eV": 4.7, "magnetic_order": "none"}, "notes_on_the_results": {"notes": ["The valence bands are as high at M, to within 0.01 eV.", "The gap with spin–orbit coupling is HSE06's, plus the 0.01 eV that the coupling adds to the gap in r²SCAN on this structure."]}, "run_times": {"this_property": ["HSE06 single point with band energies (14 atoms, 36 k-points, bands at 4 k-points): 15 s on 16 vCPUs (Intel Xeon).", "r²SCAN+SOC single point with band energies (14 atoms, 48 k-points, with a search for the band edges over many further k-points): 9 s on 16 vCPUs (Intel Xeon).", "Together these used 6.4 vCPU-minutes.", "Of these, the runs added for a study of the band edges with spin–orbit coupling (methods run: r²SCAN+SOC) used 2.4 vCPU-minutes.", "A calculation may also rest on runs that weren't added for it."]}}